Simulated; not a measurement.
{"formula": "Pd3PtS4", "space_group": "P4_2/m", "property": "elastic stiffness", "method": {"name": "r²SCAN, from the stresses under strains of about 1% with the atoms relaxed, at 0 K", "program": "dft", "known_error": "In our tests of r²SCAN on semiconductors and insulators without moments, the bulk modulus was typically 6% from the measured one (167 crystals), and the shear modulus 4%, mostly too high (57)."}, "notes": ["The constants are the independent ones, in Voigt's notation, with x along a and y in the plane of a and b.", "The first three moduli are a polycrystal's, as Hill's means of Reuss's and Voigt's bounds, and they give the sound speeds and the Debye temperature. The hydrostatic bulk modulus is a single crystal's, in the limit of zero pressure. The minimum conductivity is Cahill's estimate of what vibrations alone would carry in the same solid fully disordered, at high temperature, and isn't the crystal's.", "An elastically stable crystal can still have unstable vibrations.", "The values leave out spin–orbit coupling.", "The remaining notes are on the crystal's structure and ground state.", "The ground state's two gaps alone don't show whether spin–orbit coupling has inverted the bands.", "With spin–orbit coupling a gap in r²SCAN is usually too narrow, unless the bands are inverted, so it needn't be nearer the real one than the gap without."], "caution": "The crystal's structure or ground state is in some doubt; see the notes after the results.", "values": {"bulk_modulus_GPa": 133, "shear_modulus_GPa": 40.2, "young_modulus_GPa": 110, "poisson_ratio": 0.36, "elastically_stable": true, "elastic_constants_GPa": {"C11": 199, "C12": 99.5, "C13": 98.0, "C33": 207, "C44": 31.1, "C66": 45.0, "C16": -15.5}, "density_g_per_cm3": 7.71, "hydrostatic_bulk_modulus_GPa": 133, "bulk_modulus_bounds_GPa": [133, 133], "shear_modulus_bounds_GPa": [38.4, 42.1], "universal_anisotropy_index": 0.49, "bulk_over_shear_modulus": 3.3, "young_moduli_along_x_y_z_GPa": [124, 124, 142], "linear_compressibilities_along_x_y_z_per_TPa": [2.55, 2.55, 2.42], "longitudinal_sound_speed_km_per_s": 4.92, "transverse_sound_speed_km_per_s": 2.28, "mean_sound_speed_km_per_s": 2.57, "debye_temperature_K": 296, "minimum_lattice_thermal_conductivity_W_per_m_K": 0.79}, "structure": {"cell": {"a": 6.455, "c": 6.647}, "sites": [["Pd", "2c", 0, 0.5, 0], ["Pd", "4j", 0.47, 0.2549, 0], ["Pt", "2e", 0, 0, 0.25], ["S", "8k", 0.1925, 0.3057, 0.2285]], "relaxed_in": "r²SCAN", "starting_structure": "a calculated one, made by putting other elements into a structure from the Materials Project or the Crystallography Open Database and relaxing it with the learned potential PET-OMat"}, "ground_state": {"method": "r²SCAN", "program": "dft", "energy_above_hull_meV_per_atom": 4, "magnetic_order": "none"}, "notes_on_the_results": {"notes": ["The remaining notes are on the crystal's structure and ground state.", "In r²SCAN, a gap as narrow as this crystal's is often half the real one, or less."]}, "run_times": {"this_property": ["r²SCAN relaxation in a fixed cell for the elastic constants, 4 runs (16 atoms, 1,210 k-points): from 4.4 min (4 steps) to 8.2 min (5 steps) on 16 vCPUs (AMD EPYC), summing to 24 min."]}}